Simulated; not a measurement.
{"formula": "NaBaP3O9", "space_group": "P2_12_12_1", "property": "point defect", "of": {"defect": "Ba on Na's site"}, "method": {"name": "HSE06 supercell at one k-point, with the atoms held where r²SCAN left them after a search in PBEsol, and corrected for its size", "program": "VASP 6.6.1, with our DFT code for the band gap and the permittivities, and pydefect 0.10.1 for the correction"}, "notes": ["Charges from +1 to −1 were calculated, in a supercell of 112 atoms whose images lie 11.5 Å apart. There, at one mean-value k-point, away from Γ, VASP relaxed eleven defect structures with PBEsol, and then, with r²SCAN, the best at each charge that the defect held. A relaxation stops, often at its first step in the second functional, once it is predicted to gain under 4 meV more in the first or 8 meV in the second, and that gain is counted. One that runs out of steps may have up to 50 meV left. The size correction (after Kumagai and Oba) uses a static permittivity of 5.9 to 6.4 by axis.", "This Ba has its usual valence at a charge of +1, so at −1 the last electrons may be trapped on the host's atoms beside it. Only the nearest neighbours are listed, so longer bonds may be left out.", "The remaining notes are on the crystal's structure and ground state.", "The gap in r²SCAN is typically 20 to 30% too narrow, by our tests."], "caution": "Some of these results are doubtful; see the notes after them.", "structure": {"cell": {"a": 5.773, "b": 11.09, "c": 12.32}, "sites": [["Na", "4a", 0.102, 0.0245, 0.3647], ["Ba", "4a", 0.0965, 0.3925, 0.4176], ["P", "4a", 0.09, 0.2996, 0.6854], ["P", "4a", 0.1022, 0.6512, 0.6438], ["P", "4a", 0.115, 0.9121, 0.6292], ["O", "4a", 0.0106, 0.0611, 0.9275], ["O", "4a", 0.0218, 0.999, 0.5481], ["O", "4a", 0.0846, 0.1805, 0.7593], ["O", "4a", 0.0816, 0.4028, 0.7766], ["O", "4a", 0.1062, 0.7785, 0.58], ["O", "4a", 0.1224, 0.8038, 0.8846], ["O", "4a", 0.1576, 0.062, 0.1807], ["O", "4a", 0.169, 0.3741, 0.1943], ["O", "4a", 0.1845, 0.6931, 0.1271]], "relaxed_in": "r²SCAN", "starting_structure": "a measured one from the Crystallography Open Database"}, "values": {"host_band_gap_eV": 7.45, "stable_charges": [1, -1], "transition_levels": [{"charges": "+1/-1", "above_valence_band_eV": 5.34, "below_conduction_band_eV": 2.11}]}, "ground_state": {"method": "r²SCAN", "program": "our DFT code", "energy_above_hull_meV_per_atom": 0, "magnetic_order": "none"}, "notes_on_the_results": {"notes": ["VASP then ran HSE06 on three of the defect's structures and on the perfect cell, with the atoms held. Those are the states that were stable in r²SCAN or might become so, and the hybrid hasn't tested any other charge. The valence-band top is the perfect cell's highest level, moved by r²SCAN's step from its k-point to the true top, and the gap of 7.5 eV is HSE06's by our DFT code.", "As the Fermi level rises through the gap, the defect's charge goes from +1 to −1. (+1/−1) lies 5.34 eV above the valence-band top and 2.11 eV below the conduction-band bottom. It takes more than one electron at once (negative U), and there the charge 0 lies 0.57 eV higher.", "Counting from the valence-band top, the study from r²SCAN's energies, in the same gap, has (+1/−1) at 5.23 eV.", "At a charge of +1, it has 7 O at 2.55 to 2.98 Å, where Na had 6 O at 2.32 to 2.55 Å. At a charge of −1, it has 8 O at 2.62 to 3.15 Å and 1 P at 3.15 Å, where Na had 6 O at 2.32 to 2.55 Å, and lies 0.7 Å off the site, and one O atom has moved 1.2 Å off its site.", "At a charge of −1 the extra electrons spread widely from each of the search's usual starting structures that settled in PBEsol, whose conduction band lies too low. So four distorted starting structures were relaxed again at a k-point where that band lies 0.64 eV higher. The lowest structure that kept those electrons localised was relaxed in r²SCAN at the usual k-point, and kept them there too.", "HSE06 often makes so wide a gap too narrow, by a few tenths of an eV or, in the widest, by over 2 eV, so levels may lie further from one edge or both than is given, and one just inside the true gap may be missed."], "on_the_method": {"known_error": "This sort of defect wasn't checked systematically, but donors' levels deeper than 0.1 eV were 0.3 eV from measured ones on average, and anion vacancies' 0.5 eV."}}, "run_times": {"this_property": ["Our DFT code, r²SCAN single point (56 atoms, 12 k-points): 51 s on 4 vCPUs (AMD EPYC).", "Our DFT code, HSE06 single point with band energies (56 atoms, 8 k-points, bands at 2 k-points): 4.3 min on 32 vCPUs (AMD EPYC).", "Our DFT code, r²SCAN single point with band energies (56 atoms, 45 k-points, bands at 4 k-points): 24 s on 16 vCPUs (AMD EPYC).", "Our DFT code, r²SCAN DFPT Γ-point phonons, permittivity and Born charges with their ground state (56 atoms, 12 k-points, further k-points of its own for the field's response): 4.7 min on 16 vCPUs (AMD EPYC).", "pydefect, finite-size charge corrections, 13 runs: 2 to 4 s each on 4 vCPUs (AMD EPYC), summing to 31 s.", "Its runs, timed or not, include those on the perfect crystal, and the semilocal search for the defect's structures."]}}